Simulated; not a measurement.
{"formula": "FeSe", "space_group": "P4/nmm", "property": "orbital make-up of the electronic states", "method": {"name": "r²SCAN+rVV10, with Löwdin's projections of the states", "program": "our DFT code", "known_error": "In our tests on 61 crystals, our DFT code and VASP agreed within 0.05 eV on a centre and 1 point on a share nine times in ten, but another choice of orbitals often changes a share by 10 to 60% of itself, and typically moves a centre by 0.1 eV, or by 0.3 for an early metal's d and 0.7 for a metal's p."}, "notes": ["Our DFT code projects the states on free atoms' orbitals, made orthogonal by Löwdin's method, and our own script averages over energy, so counts and shares are approximate.", "A shell's centre is the mean energy of the middle 80% of its filled states, over all its element's atoms, and its marks are the means around their 10% and 90% points. Its count includes its share of the bonds, so a formally empty shell has one too.", "Energies are from the valence-band top, and states are counted down to −12 eV, or −17 for Se 4p. A shell may have gaps between its marks, so its centre is a mean and needn't be a level. Weight in a distant band can pull a mark far out, and the centre too.", "The shares of the highest filled and the lowest empty state are means over any states that are degenerate with them. Those within 0.3 eV can differ, since a flatter band nearby can outweigh that state.", "The rest of the states lies in shells that aren't named, such as most elements' outer s, or in no orbital, as between the atoms. Most metals' empty p shells aren't projected on, so their neighbours' counts and shares take in part of that weight.", "These states are calculated without spin–orbit coupling, which would split Se 4p.", "The remaining notes are on the crystal's structure and ground state.", "In square sheets of Fe in tetrahedra, r²SCAN gives moments that are too large, and often a gap. Real crystals with such sheets are mostly metals, with smaller moments or, as in FeSe and LiFeAs, no magnetic order.", "r²SCAN+rVV10 can choose the wrong magnetic order, or give one to a crystal that really has none."], "caution": "The crystal's structure or ground state is in some doubt; see the notes after the results.", "values": {"filled_shells": {"Fe 3d": {"electrons_per_atom": 6.5, "centre_eV": -3.13, "lower_mark_eV": -5.1, "upper_mark_eV": -0.8}, "Se 4p": {"electrons_per_atom": 4.7, "centre_eV": -3.84, "lower_mark_eV": -5.7, "upper_mark_eV": -1.4}}, "shares_within_0.3_eV_of_the_valence_band_top_percent": {"Fe 3d": 82, "Se 4p": 7, "the rest": 11}, "shares_within_0.3_eV_of_the_conduction_band_bottom_percent": {"Fe 3d": 84, "Se 4p": 8, "the rest": 8}, "shares_of_the_highest_filled_state_percent": {"Fe 3d": 69, "Se 4p": 20, "the rest": 11}, "shares_of_the_lowest_empty_state_percent": {"Fe 3d": 84, "Se 4p": 8, "the rest": 7}}, "structure": {"origin_choice": 2, "cell": {"a": 3.91, "c": 5.496}, "sites": [["Fe", "2a", 0.75, 0.25, 0], ["Se", "2c", 0.25, 0.25, 0.2609]], "relaxed_in": "r²SCAN+rVV10", "starting_structure": "a measured one from the Crystallography Open Database"}, "ground_state": {"method": "r²SCAN+rVV10", "program": "our DFT code", "energy_above_hull_meV_per_atom": 0, "magnetic_order": "antiferromagnetic"}, "notes_on_the_results": {"notes": ["The remaining notes are on the crystal's structure and ground state.", "Its volume ends 7% larger than in the measured structure from which it began, which is beyond the usual error.", "Only estimates put some other structures of this formula higher, so one may still be lower. They rest partly on a stored DFT result in our DFT code's r²SCAN, shifted by a fit to the scale of our DFT code's r²SCAN+rVV10, and partly on structures that a learned potential relaxed, and DFT didn't.", "In its magnetic order, a distortion strains the crystal by up to 2.6%, which is averaged out in the structure that is given."]}, "run_times": {"this_property": ["Our DFT code, r²SCAN+rVV10 single point with density of states (8 atoms, 6×6×6 k-mesh, 12×12×12 k-mesh for the density of states, spin-polarised): 26 s on 16 vCPUs (AMD EPYC)."]}}